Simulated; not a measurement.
{"formula": "MnAgZn2", "space_group": "P4/mmm", "property": "magnetocrystalline anisotropy and orbital moments", "method": {"name": "r²SCAN with spin–orbit coupling, in the projected form, by second variation, summed by tetrahedra", "program": "dft", "known_error": "On 20 ferromagnetic metals in our tests, given their measured structures and orders, it had the measured easy direction for 16 and the anisotropy constant within a factor of two for 10, but another order can reverse its sign. r²SCAN has no unique form for spins that can tilt. On 60 random magnets with small cells, in the DFT code but with smearing, older PAW data and coarser k-meshes, the spin–orbit part in its multicollinear form, which we trust less, differed from the projected form's by a median of 21%, and had the other sign for 6. In the projected form, second variation came within 10% of self-consistent runs for 56 of the 58 of those that had both."}, "notes": ["The anisotropy is for 0 K, and includes the dipolar energy. We haven't tested the orbital moments against measurements.", "The remaining notes are on the crystal's structure and ground state.", "r²SCAN can give a metal moments that are too large, or that the real one lacks, and can choose the wrong order."], "values": {"anisotropy_constant_MJ_per_m3": -0.68, "anisotropy_energy_meV_per_magnetic_atom": -0.25, "easy_plane_at_right_angles_to": "c", "direction_is_clear_of_the_k_point_error": true, "orbital_moments_μB": {"spins along c": {"Mn": 0.006}, "spins along a": {"Mn": 0.008}}}, "structure": {"cell": {"a": 2.85, "c": 7.378}, "sites": [["Mn", "1a", 0, 0, 0], ["Ag", "1b", 0, 0, 0.5], ["Zn", "2h", 0.5, 0.5, 0.2428]], "relaxed_in": "r²SCAN", "starting_structure": "a calculated one from the Alexandria database"}, "ground_state": {"method": "r²SCAN", "program": "dft", "energy_above_hull_meV_per_atom": 25, "magnetic_order": "antiferromagnetic"}, "notes_on_the_results": {"notes": ["In the calculated order, spins are parallel out to 6.37 Å, and opposed in all of the Mn–Mn pairs at 7.38 Å and in all at 7.91 Å. The real crystal's pattern can be another.", "Spin–orbit coupling is added to the collinear state by second variation. In r²SCAN the spin moments within atomic spheres are Mn ±3.85, Zn ±0.06 μB.", "The spins lie in the plane at right angles to c. Along c they cost 0.255 meV per magnetic atom more, so K = −0.68 MJ/m³, to within about 0.01 from the k-points and how they are summed.", "In meV per magnetic atom, the energy along a less that along c is made of −0.014 from spin–orbit coupling in second variation with smearing, −0.004 from removing the smearing and −0.237 from the dipolar fields between the atoms (without a sample's shape). Half the change in each element's spin–orbit energy is Mn −0.045, Ag +0.025, Zn +0.007. That splits what two elements cause together equally between them, and would add up to the first part if second order were exact.", "Orbital moments are means over a site's atoms, projected on orthogonalised (Löwdin) atomic orbitals, in second variation, and positive where parallel to the atom's spin.", "The dipolar part is summed over the spin density of the run without spin–orbit coupling. It leaves out each atom's field on itself, taking an atom to be all the points that lie nearest to it.", "In its projected form, r²SCAN sees the spin density only along the direction that is being tested, so a tilt of the spins away from that direction has no exchange field.", "The finest k-mesh has 4,056 points. The directions' energies are summed on it by tetrahedra, which have no smearing but converge more slowly with the k-mesh. The density, the spin and orbital moments and the elements' shares have a Gaussian smearing of 0.1 eV. The PAW data and the cutoff, of 528 eV, are the defaults of the DFT code."]}, "run_times": {"this_property": ["r²SCAN single point (8 atoms, 507 k-points, spin-polarised): 32 s on 4 vCPUs (Intel Xeon).", "NumPy and SciPy, dipolar sum over the spin density: 4 s on 4 vCPUs (Intel Xeon).", "r²SCAN single point with force-theorem magnetic anisotropy, continued from the converged state (8 atoms, 507 k-points, 4,056-point k-mesh for the non-self-consistent bands, spin-polarised): 3.6 min on 4 vCPUs (Intel Xeon).", "Together these used 17 vCPU-minutes."]}}